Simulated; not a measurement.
{"step": "C2H5* → CH3* + CH2*", "face": "γ-TiAl(110)", "about": "Part of a network of reactions for the thermal atomic layer deposition of TiAl on itself. The slab was cut from the crystal at rev-vdW-DF2's lattice (a = 2.808, c = 4.064 Å), and is 8.4 Å thick, with its lowest 57% of atoms held and Al outermost. Its indices are those of the usual four-atom cell, whose a is √2 times that one. In rev-vdW-DF2 it had the lowest surface energy, by only 1 to 3%, of 8 endings of 5 low-index faces that aren't polar, each in its smallest cell, at chemical potentials midway between those of the film's equilibria with its two neighbouring solids. In rev-vdW-DF2's tests of this slab with Cl, CO and an adatom, a finer k-mesh than the energies' moved an energy of adsorption by up to 0.02 eV (1.3%), a wider cell (where the site was the same) by 0.02 eV (1.4%), and more held layers by 0.09 eV (6.0%), where the percentages are of those energies' mean size. The film is taken to be this form of the crystal, though it may grow in another, or be amorphous. The clean slab has no moment in rev-vdW-DF2, but r²SCAN+rVV10 has a magnetic state that is 5 meV an atom lower, which isn't used.", "method": "Plane-wave PAW DFT in our DFT code. rev-vdW-DF2 made the structures and vibrations, from starts that learned potentials proposed, and r²SCAN+rVV10, optB88-vdW and RPBE are single points on those structures. optB88-vdW is close kin to rev-vdW-DF2, so their agreement shows little, and RPBE has no dispersion, so it binds large fragments too weakly. A star marks what is adsorbed. Each fragment is alone in its cell on a clean face, where a film that grows is crowded and rough. Energies are electronic, with no zero-point energy unless they say so. The slab is Al48Ti36, with its lowest 48 atoms held, in a cell of 1.37 nm² by 25 Å, with a dipole correction. Its k-mesh is 2×2 shifted for structures and 3×3 for energies, which are extrapolated from a Gaussian smearing of 0.2 eV. Each energy had a search for lower electronic states. rev-vdW-DF2's also tested for a magnet, and the other methods have spin only where it found one. Wavenumbers are with the slab held still, so by the reduced mass the stretch of a bond to one of its atoms is too low, by up to about half where that atom is much the lighter. Reactants and products are each at their lowest found, and apart, from runs that aren't among those timed here. Atoms count as bonded within 1.22 times the sum of their covalent radii plus 0.1 Å, and hollows of different stacking aren't told apart.", "search": "The learned potential PET-MAD began 18 scans and 40 guesses with the bonds half made, and refined the lowest, which it also tried at 24 other places. Another learned potential climbed from 32 copies of the lowest tops. DFT tried 1 of the lowest paths, and a lower one may exist. Moves between sites and conformers are taken to be faster than the step. One calculator jumped between all these structures, which is the likely cause of any warning on its trajectory's energy.", "known_errors": ["Against 15 barriers of small molecules on Ru, Rh, Ir and NiAl, derived from measurements (three are those of functionals that match molecular beams, one of them RPBE), the mean absolute error was 0.41 eV (46% of the mean size) in rev-vdW-DF2, 0.50 (55%) in r²SCAN+rVV10, 0.35 (39%) in optB88-vdW and 0.16 (18%) in RPBE. On average rev-vdW-DF2 put the 7 from the gas 0.56 eV (77%) too low, the 5 splittings on the surface 0.29 eV (31%) too low and the 3 recombinations 0.28 eV (22%) too high. In rev-vdW-DF2, 29 differences between them of over 0.2 eV (0.87 on average) were 58% off, and 86% had the right sign. So rev-vdW-DF2 missed our pass mark (0.2 eV and 25%, with differences under 50% off and 85% right in sign). RPBE met it. Trends between faces are barely tested. No measured case had a halogen, a precursor or a large ligand, or was on Mo or a silicide.", "A random 162 steps were searched again on PET-MAD alone, about three times as hard and from another seed. In rev-vdW-DF2 its top was over 0.1 eV lower (about 14% of a typical barrier) in 24, and that much higher in 11. Only 10 of the lower ones were converged saddles that lead to the products, and those were at most 0.5 eV lower.", "As a test of the program alone, VASP made r²SCAN+rVV10 single points on the same structures for 1099 steps of smaller fragments without spin. Its barriers differed from our DFT code's by a mean 0.004 eV (0.6% of their mean size), and by at most 0.03."], "outcome": "The top is a saddle that was converged on DFT's forces, with a negative curvature along its mode. DFT relaxations from its two sides gave the structures before and after it. Those could stop at 0.05 eV/Å, so either may be a shelf and no true minimum.", "top_above_the_reactants_eV": {"rev-vdW-DF2": 1.17, "r²SCAN+rVV10": 1.16, "optB88-vdW": 1.25, "RPBE": 1.49, "range": "0.33 eV, 26% of their mean size (0.09 eV without RPBE)"}, "reaction_energy_eV": {"rev-vdW-DF2": -0.17, "r²SCAN+rVV10": -0.24, "optB88-vdW": -0.15, "RPBE": 0.09, "range": "0.33 eV, 203% of their mean size (0.09 eV without RPBE)", "signs": "differ, but only by RPBE's"}, "rates": {"about": "By transition-state theory, at kT/h over the highest in free energy of the top and the two sides, with no tunnelling, diffusion or count of equivalent paths. Where two fragments meet, a constant is per site, and is to be multiplied by both coverages. The adsorbate's atoms vibrate harmonically on a rigid slab, with imaginary modes and those under 50 cm⁻¹ raised to that, which understates the entropy of what is loosely bound.", "°C": [200, 300, 400], "forward": {"rev-vdW-DF2_zero_point_change_to_the_top_eV": -0.11, "rev-vdW-DF2_prefactor_over_the_top_at_300_°C_per_s": "1.7e+12", "log10_rate_constant_per_s": {"rev-vdW-DF2": [0.8, 2.8, 4.3], "r²SCAN+rVV10": [1.0, 3.0, 4.4], "optB88-vdW": [0.0, 2.2, 3.7], "RPBE": [-2.6, 0.1, 1.9], "range": [3.6, 2.9, 2.5], "range_without_RPBE": [1.0, 0.8, 0.7]}}, "backward": {"rev-vdW-DF2_zero_point_change_to_the_top_eV": 0.05, "rev-vdW-DF2_prefactor_over_the_top_at_300_°C_per_s": "1.4e+12", "log10_rate_constant_per_s": {"rev-vdW-DF2": [-2.7, -0.1, 1.7], "r²SCAN+rVV10": [-3.2, -0.5, 1.4], "optB88-vdW": [-3.2, -0.5, 1.4], "RPBE": [-3.2, -0.5, 1.3], "range": [0.5, 0.4, 0.4], "range_without_RPBE": [0.5, 0.4, 0.3]}}}, "in_rev-vdW-DF2": {"apart": {"C2H5*": "C to 1 Al", "CH2*": "C to 2 Al and 2 Ti; H to 1 Ti", "CH3*": "C to 1 Al"}, "along_the_path": {"before": {"eV_against_the_top_on_the_structures_mesh": -0.74, "parting_C1–C4_Å": 1.57, "bonded": "C to 1 Al"}, "top": {"eV_against_the_top_on_the_structures_mesh": 0.0, "parting_C1–C4_Å": 2.05, "bonded": "C to 1 Al and 2 Ti; C to 1 Al"}, "after": {"eV_against_the_top_on_the_structures_mesh": -1.59, "parting_C1–C4_Å": 3.16, "bonded": "C to 2 Al and 2 Ti; H to 1 Ti; C to 1 Al"}}, "at_the_top": {"bonds_to_the_slab_Å": {"C1–Al(s)": [2.05], "C1–Ti(s)": [2.41, 2.41], "C4–Al(s)": [2.2]}, "own_bonds_Å": {"C1–H2": 1.1, "C1–H3": 1.1, "C4–H5": 1.09, "C4–H6": 1.09, "C4–H7": 1.11}, "bader_charge_e": -1.16, "bader_charges_e": {"C1": -0.92, "H2": 0.03, "H3": 0.03, "C4": -0.36, "H5": 0.03, "H6": 0.03, "H7": 0.01}, "work_function_eV": {"clean": 4.29, "with_it": 4.0}, "d_band_centre_of_the_bonded_atoms_when_clean_eV": 1.13, "largest_move_of_a_slab_atom_Å": 0.35, "wavenumbers_cm-1": "587i 95 121 173 283 317 395 439 709 775 959 998 1167 1231 1377 1395 2875 2891 2966 3015 3083", "structure_Å": "C1 0.00 0.00 0.84; H2 -0.46 -0.90 1.28; H3 -0.45 0.91 1.27; C4 1.43 0.01 2.31; H5 1.10 -0.90 2.81; H6 1.10 0.92 2.81; H7 2.54 0.01 2.31; Ti(s) -0.33 -1.33 -1.14; Ti(s) -0.35 1.33 -1.14; Al(s) 1.94 0.00 0.16"}}, "notes_on_the_results": {"doubts": ["The minimum just after the top lies 0.23 eV below the products apart, so the way back from there is that much higher."]}, "run_times": ["a search for a fragment's poses with the learned potential PET-MAD (91 atoms): 267 s on 16 vCPUs (Intel Xeon).", "a search for a step's saddles with the learned potential PET-MAD (91 atoms): 612 s on 16 vCPUs (Intel Xeon).", "rev-vdW-DF2 search for a saddle and its ends in our DFT code, with the learned potential PET-MAD choosing the steps (91 atoms): 287 s on 16 vCPUs (AMD EPYC).", "rev-vdW-DF2 relaxation of a slab in our DFT code (84 atoms): 24 s on 16 vCPUs (AMD EPYC).", "rev-vdW-DF2 single point on a slab in our DFT code, with a search for lower electronic states, 3 runs (84 to 91 atoms): 22 to 281 s each on 16 vCPUs (AMD EPYC).", "r²SCAN+rVV10 single point on a slab in our DFT code, with a search for lower electronic states, 2 runs (84 to 91 atoms): 85 to 137 s each on 16 vCPUs (AMD EPYC).", "optB88-vdW single point on a slab in our DFT code, with a search for lower electronic states, 2 runs (84 to 91 atoms): 35 to 77 s each on 16 vCPUs (AMD EPYC, Intel Xeon).", "RPBE single point on a slab in our DFT code, with a search for lower electronic states, 2 runs (84 to 91 atoms): 26 to 74 s each on 16 vCPUs (AMD EPYC, Intel Xeon).", "searches for saddles and their ends with a learned potential, and not DFT (91 atoms): 29 s on one shared H100.", "rev-vdW-DF2 force constants of an adsorbate by finite differences in our DFT code, 2 runs (91 atoms): 244 to 997 s each on 16 vCPUs (AMD EPYC, Intel Xeon)."]}